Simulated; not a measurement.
{"formula": "VCoIrAl", "space_group": "F-43m", "property": "magnetic moments under pressure", "method": {"name": "r²SCAN, from cells of slightly less and more volume with the shape and atoms relaxed, at 0 K", "program": "dft", "known_error": "In our tests of r²SCAN on three strongly magnetic metals, the net moment's fall with pressure was within 12% of the measured one in two of them, but three times too small in YFe₂, and in 29 crystals whose d ln m/d ln V was 1 or more, another meta-GGA found no magnetic order in half, and typically differed by a factor of two in the rest."}, "notes": ["The values leave out spin–orbit coupling.", "The remaining notes are on the crystal's structure and ground state.", "r²SCAN can give a metal moments that are too large, or that the real one lacks, and can choose the wrong order."], "structure": {"cell": {"a": 5.916}, "sites": [["V", "4a", 0, 0, 0], ["Co", "4c", 0.25, 0.25, 0.25], ["Ir", "4d", 0.75, 0.75, 0.75], ["Al", "4b", 0.5, 0.5, 0.5]], "relaxed_in": "r²SCAN", "starting_structure": "a calculated one from the Open Quantum Materials Database"}, "values": {"log_moment_slope_with_log_volume": 0.23, "hydrostatic_bulk_modulus_GPa": 226}, "ground_state": {"method": "r²SCAN", "program": "dft", "energy_above_hull_meV_per_atom": 0, "magnetic_order": "ferromagnetic"}, "notes_on_the_results": {"notes": ["With 2% less and more volume (steps of 0.02 in ln V), and the shape and atoms relaxed, in the same magnetic order, the pressure changes by +4.71 and −4.32 GPa, which is a bulk modulus of 226 GPa.", "The integral of the spin density's size, which is 0.60 μB per atom, changes by −0.46% when squeezed and by +0.45% when stretched, so d ln m/d ln V is 0.23. The net moment doesn't change."]}, "run_times": {"this_property": ["r²SCAN relaxation in a fixed cell, 3 runs (4 atoms, 16×16×16 k-mesh, spin-polarised, 1 step): 9 to 10 s each on 16 vCPUs, summing to 29 s."]}}